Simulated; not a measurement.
{"material": "amorphous Nb₀.₆Hf₀.₄O₁.₄N₀.₆ on GaN", "family": "amorphous insulators on GaN and silicon carbide", "design": {"channel": "GaN", "host": "Nb", "guest": "Hf", "share": 0.4, "nitrogen": 0.3}, "what": "one periodic stack of amorphous Nb₀.₆Hf₀.₄O₁.₄N₀.₆ and GaN(0001), with two interfaces", "formula": "Ga120Hf14Nb21H18N143O55", "method": "Quenched from the melt with the learned potential PET-MAD, and partly relaxed in r²SCAN with the channel's inner planes held. The barriers use this stack's line-up, HSE06 edges for the channel, and dielectric-dependent PBE0 edges for the vibrating glass. The channel is two mirrored halves, whose backs are capped with hydrogen and face each other across a gap.", "check_against_measurements": {"summary": "Barriers for holes were compared with 18 photoemission values from three groups, mostly of simple oxides on GaN. A change of insulator within one group's values was 0.63 eV off, against 1.03 eV for predicting no change, but among the metal oxides alone it was hardly better than predicting no change. Barriers for electrons failed the same check (1.6 eV off, no better than no change), and oxynitrides, the interface's own dipole and the other properties are unchecked.", "properties": {"barrier for holes": {"bar": "missed, with an error in a change of 0.63 eV, where 0.5 was allowed and predicting no change gives 1.03", "least_change_taken_as_resolved": "0.65 eV"}}, "failed": {"barrier for electrons": "an error in a change of 1.63 eV, against a bar of 0.50 and 1.60 for predicting no change"}}, "known_limit": "Against 12 measured cases on GaN and SiC, ten of this method's conduction edges were within about 0.8 eV, as often high as low. MgO's was about 3 eV too low, and that of an oxide of Al and Ti 1.5 eV too high. So a change in the barrier for electrons between insulators was no better than predicting none.", "caveats": ["By our own rule, a cell is partly crystallised if its cations' strongest Bragg peak is over half a perfect crystal's. Glassy ones have 0.15 to 0.4 of it, and some lie between.", "The hybrid's gaps of these glasses can miss those of real films by about 2 eV either way. Silica's is 9.9 eV against a measured 8.9 (Afanas'ev and Stesmans, 2000), and MgO's barriers on GaN are 2.3 eV for holes and 0.1 for electrons, against a measured 1.2 and 2.8 (Supardan and colleagues, 2019)."], "quench_ps": 14.1, "partly_crystallised": false, "strongest_bragg_peak_of_the_cations": 0.262, "barriers_ev": {"electrons": 0.118, "holes": 0.135}, "r2scan_gap_at_one_k_point_ev": 2.229, "largest_force_left_ev_angstrom": 0.1, "structure_from_learned_potential": {"lattice_angstrom": [[9.567, 5.524, 0.0], [-9.567, 5.524, 0.0], [0.0, 0.0, 47.047]], "sites_fractional": [["Ga", 0.9994, 0.4984, 0.5971], ["Ga", 0.1686, 0.8354, 0.5975], ["Ga", 0.0015, 0.0006, 0.5948], ["Ga", 0.165, 0.3334, 0.5985], ["Ga", 0.3349, 0.6703, 0.5984], ["Ga", 0.3338, 0.1668, 0.5976], ["Ga", 0.5003, 0.5021, 0.5966], ["Ga", 0.6663, 0.8331, 0.5969], ["Ga", 0.5039, 0.0014, 0.5914], ["Ga", 0.6664, 0.3333, 0.595], ["Ga", 0.832, 0.665, 0.5957], ["Ga", 0.8343, 0.1674, 0.5955], ["N", 0.1654, 0.666, 0.5838], ["N", 0.3338, 0.0021, 0.5822], ["N", 0.1678, 0.1692, 0.5832], ["N", 0.3314, 0.5013, 0.584], ["N", 0.5014, 0.8315, 0.5819], ["N", 0.5002, 0.3345, 0.583], ["N", 0.6668, 0.6667, 0.5823], ["N", 0.8331, 0.9998, 0.5824], ["N", 0.6706, 0.1704, 0.581], ["N", 0.8344, 0.4997, 0.5827], ["N", 0.0002, 0.832, 0.5826], ["N", 0.0016, 0.3341, 0.5829], ["Ga", 0.1668, 0.6666, 0.542], ["Ga", 0.3323, 0.0004, 0.5409], ["Ga", 0.1672, 0.1677, 0.5415], ["Ga", 0.3328, 0.5003, 0.5421], ["Ga", 0.5001, 0.8316, 0.5408], ["Ga", 0.4997, 0.3334, 0.5414], ["Ga", 0.6666, 0.6666, 0.5412], ["Ga", 0.8328, 0.9995, 0.5411], ["Ga", 0.668, 0.1679, 0.5401], ["Ga", 0.834, 0.5001, 0.5411], ["Ga", 0.0002, 0.8329, 0.5412], ["Ga", 0.0008, 0.3337, 0.5414], ["N", 0.0, 0.5, 0.5276], ["N", 0.1667, 0.8333, 0.5276], ["N", 0.0, 0.0, 0.5276], ["N", 0.1667, 0.3333, 0.5276], ["N", 0.3333, 0.6667, 0.5276], ["N", 0.3333, 0.1667, 0.5276], ["N", 0.5, 0.5, 0.5276], ["N", 0.6667, 0.8333, 0.5276], ["N", 0.5, 0.0, 0.5276], ["N", 0.6667, 0.3333, 0.5276], ["N", 0.8333, 0.6667, 0.5276], ["N", 0.8333, 0.1667, 0.5276], ["Ga", 0.0, 0.5, 0.486], ["Ga", 0.1667, 0.8333, 0.486], ["Ga", 0.0, 0.0, 0.486], ["Ga", 0.1667, 0.3333, 0.486], ["Ga", 0.3333, 0.6667, 0.486], ["Ga", 0.3333, 0.1667, 0.486], ["Ga", 0.5, 0.5, 0.486], ["Ga", 0.6667, 0.8333, 0.486], ["Ga", 0.5, 0.0, 0.486], ["Ga", 0.6667, 0.3333, 0.486], ["Ga", 0.8333, 0.6667, 0.486], ["Ga", 0.8333, 0.1667, 0.486], ["N", 0.1667, 0.6667, 0.4724], ["N", 0.3333, 1.0, 0.4724], ["N", 0.1667, 0.1667, 0.4724], ["N", 0.3333, 0.5, 0.4724], ["N", 0.5, 0.8333, 0.4724], ["N", 0.5, 0.3333, 0.4724], ["N", 0.6667, 0.6667, 0.4724], ["N", 0.8333, 1.0, 0.4724], ["N", 0.6667, 0.1667, 0.4724], ["N", 0.8333, 0.5, 0.4724], ["N", 0.0, 0.8333, 0.4724], ["N", 1.0, 0.3333, 0.4724], ["Ga", 0.1667, 0.6667, 0.4308], ["Ga", 0.3333, 1.0, 0.4308], ["Ga", 0.1667, 0.1667, 0.4308], ["Ga", 0.3333, 0.5, 0.4308], ["Ga", 0.5, 0.8333, 0.4308], ["Ga", 0.5, 0.3333, 0.4308], ["Ga", 0.6667, 0.6667, 0.4308], ["Ga", 0.8333, 1.0, 0.4308], ["Ga", 0.6667, 0.1667, 0.4308], ["Ga", 0.8333, 0.5, 0.4308], ["Ga", 0.0, 0.8333, 0.4308], ["Ga", 1.0, 0.3333, 0.4308], ["N", 0.0, 0.5, 0.4172], ["N", 0.1667, 0.8333, 0.4172], ["N", 0.0, 0.0, 0.4172], ["N", 0.1667, 0.3333, 0.4172], ["N", 0.3333, 0.6667, 0.4172], ["N", 0.3333, 0.1667, 0.4172], ["N", 0.5, 0.5, 0.4172], ["N", 0.6667, 0.8333, 0.4172], ["N", 0.5, 0.0, 0.4172], ["N", 0.6667, 0.3333, 0.4172], ["N", 0.8333, 0.6667, 0.4172], ["N", 0.8333, 0.1667, 0.4172], ["Ga", 0.0, 0.5, 0.3756], ["Ga", 0.1667, 0.8333, 0.3756], ["Ga", 0.0, 0.0, 0.3756], ["Ga", 0.1667, 0.3333, 0.3756], ["Ga", 0.3333, 0.6667, 0.3756], ["Ga", 0.3333, 0.1667, 0.3756], ["Ga", 0.5, 0.5, 0.3756], ["Ga", 0.6667, 0.8333, 0.3756], ["Ga", 0.5, 0.0, 0.3756], ["Ga", 0.6667, 0.3333, 0.3756], ["Ga", 0.8333, 0.6667, 0.3756], ["Ga", 0.8333, 0.1667, 0.3756], ["N", 0.1667, 0.6667, 0.362], ["N", 0.3333, 1.0, 0.362], ["N", 0.1667, 0.1667, 0.362], ["N", 0.3333, 0.5, 0.362], ["N", 0.5, 0.8333, 0.362], ["N", 0.5, 0.3333, 0.362], ["N", 0.6667, 0.6667, 0.362], ["N", 0.8333, 1.0, 0.362], ["N", 0.6667, 0.1667, 0.362], ["N", 0.8333, 0.5, 0.362], ["N", 0.0, 0.8333, 0.362], ["N", 1.0, 0.3333, 0.362], ["H", 0.3333, 1.0, 0.3403], ["H", 0.1667, 0.1667, 0.3403], ["H", 0.3333, 0.5, 0.3403], ["H", 0.5, 0.8333, 0.3403], ["H", 0.6667, 0.6667, 0.3403], ["H", 0.6667, 0.1667, 0.3403], ["H", 0.8333, 0.5, 0.3403], ["H", 0.0, 0.8333, 0.3403], ["H", 1.0, 0.3333, 0.3403], ["Ga", 0.0019, 0.5065, 0.0016], ["Ga", 0.1695, 0.8399, 0.0012], ["Ga", 0.9982, 0.0047, 0.9999], ["Ga", 0.1655, 0.3358, 0.0005], ["Ga", 0.3327, 0.6711, 0.0006], ["Ga", 0.3334, 0.1688, 0.0012], ["Ga", 0.4991, 0.5026, 0.9991], ["Ga", 0.6646, 0.8372, 0.0], ["Ga", 0.5031, 0.007, 0.9983], ["Ga", 0.6679, 0.3351, 0.0016], ["Ga", 0.8325, 0.6691, 0.9992], ["Ga", 0.8302, 0.1677, 0.0018], ["N", 0.1689, 0.6729, 0.0148], ["N", 0.3366, 0.004, 0.0142], ["N", 0.1675, 0.1705, 0.0139], ["N", 0.3337, 0.5031, 0.013], ["N", 0.498, 0.838, 0.0135], ["N", 0.5001, 0.3376, 0.0135], ["N", 0.6649, 0.6694, 0.0129], ["N", 0.8304, 0.0009, 0.0144], ["N", 0.6654, 0.1691, 0.0147], ["N", 0.8337, 0.5039, 0.0141], ["N", 0.9992, 0.8365, 0.0125], ["N", 0.9996, 0.337, 0.0138], ["Ga", 0.1676, 0.6678, 0.0557], ["Ga", 0.3346, 0.0003, 0.0553], ["Ga", 0.1668, 0.167, 0.0553], ["Ga", 0.3338, 0.5005, 0.0549], ["Ga", 0.4999, 0.8344, 0.0549], ["Ga", 0.4999, 0.3341, 0.0551], ["Ga", 0.6664, 0.6671, 0.0547], ["Ga", 0.8327, 0.9996, 0.0554], ["Ga", 0.6659, 0.1662, 0.0556], ["Ga", 0.8335, 0.5008, 0.0554], ["Ga", 0.9997, 0.8336, 0.0547], ["Ga", 0.0001, 0.3339, 0.0554], ["N", 0.0, 0.5, 0.0688], ["N", 0.1667, 0.8333, 0.0688], ["N", 0.0, 0.0, 0.0688], ["N", 0.1667, 0.3333, 0.0688], ["N", 0.3333, 0.6667, 0.0688], ["N", 0.3333, 0.1667, 0.0688], ["N", 0.5, 0.5, 0.0688], ["N", 0.6667, 0.8333, 0.0688], ["N", 0.5, 0.0, 0.0688], ["N", 0.6667, 0.3333, 0.0688], ["N", 0.8333, 0.6667, 0.0688], ["N", 0.8333, 0.1667, 0.0688], ["Ga", 0.0, 0.5, 0.1104], ["Ga", 0.1667, 0.8333, 0.1104], ["Ga", 0.0, 0.0, 0.1104], ["Ga", 0.1667, 0.3333, 0.1104], ["Ga", 0.3333, 0.6667, 0.1104], ["Ga", 0.3333, 0.1667, 0.1104], ["Ga", 0.5, 0.5, 0.1104], ["Ga", 0.6667, 0.8333, 0.1104], ["Ga", 0.5, 0.0, 0.1104], ["Ga", 0.6667, 0.3333, 0.1104], ["Ga", 0.8333, 0.6667, 0.1104], ["Ga", 0.8333, 0.1667, 0.1104], ["N", 0.1667, 0.6667, 0.124], ["N", 0.3333, 1.0, 0.124], ["N", 0.1667, 0.1667, 0.124], ["N", 0.3333, 0.5, 0.124], ["N", 0.5, 0.8333, 0.124], ["N", 0.5, 0.3333, 0.124], ["N", 0.6667, 0.6667, 0.124], ["N", 0.8333, 1.0, 0.124], ["N", 0.6667, 0.1667, 0.124], ["N", 0.8333, 0.5, 0.124], ["N", 0.0, 0.8333, 0.124], ["N", 1.0, 0.3333, 0.124], ["Ga", 0.1667, 0.6667, 0.1656], ["Ga", 0.3333, 1.0, 0.1656], ["Ga", 0.1667, 0.1667, 0.1656], ["Ga", 0.3333, 0.5, 0.1656], ["Ga", 0.5, 0.8333, 0.1656], ["Ga", 0.5, 0.3333, 0.1656], ["Ga", 0.6667, 0.6667, 0.1656], ["Ga", 0.8333, 1.0, 0.1656], ["Ga", 0.6667, 0.1667, 0.1656], ["Ga", 0.8333, 0.5, 0.1656], ["Ga", 0.0, 0.8333, 0.1656], ["Ga", 1.0, 0.3333, 0.1656], ["N", 0.0, 0.5, 0.1792], ["N", 0.1667, 0.8333, 0.1792], ["N", 0.0, 0.0, 0.1792], ["N", 0.1667, 0.3333, 0.1792], ["N", 0.3333, 0.6667, 0.1792], ["N", 0.3333, 0.1667, 0.1792], ["N", 0.5, 0.5, 0.1792], ["N", 0.6667, 0.8333, 0.1792], ["N", 0.5, 0.0, 0.1792], ["N", 0.6667, 0.3333, 0.1792], ["N", 0.8333, 0.6667, 0.1792], ["N", 0.8333, 0.1667, 0.1792], ["Ga", 0.0, 0.5, 0.2208], ["Ga", 0.1667, 0.8333, 0.2208], ["Ga", 0.0, 0.0, 0.2208], ["Ga", 0.1667, 0.3333, 0.2208], ["Ga", 0.3333, 0.6667, 0.2208], ["Ga", 0.3333, 0.1667, 0.2208], ["Ga", 0.5, 0.5, 0.2208], ["Ga", 0.6667, 0.8333, 0.2208], ["Ga", 0.5, 0.0, 0.2208], ["Ga", 0.6667, 0.3333, 0.2208], ["Ga", 0.8333, 0.6667, 0.2208], ["Ga", 0.8333, 0.1667, 0.2208], ["N", 0.1667, 0.6667, 0.2344], ["N", 0.3333, 1.0, 0.2344], ["N", 0.1667, 0.1667, 0.2344], ["N", 0.3333, 0.5, 0.2344], ["N", 0.5, 0.8333, 0.2344], ["N", 0.5, 0.3333, 0.2344], ["N", 0.6667, 0.6667, 0.2344], ["N", 0.8333, 1.0, 0.2344], ["N", 0.6667, 0.1667, 0.2344], ["N", 0.8333, 0.5, 0.2344], ["N", 0.0, 0.8333, 0.2344], ["N", 1.0, 0.3333, 0.2344], ["H", 0.3333, 1.0, 0.2561], ["H", 0.1667, 0.1667, 0.2561], ["H", 0.3333, 0.5, 0.2561], ["H", 0.5, 0.8333, 0.2561], ["H", 0.6667, 0.6667, 0.2561], ["H", 0.6667, 0.1667, 0.2561], ["H", 0.8333, 0.5, 0.2561], ["H", 0.0, 0.8333, 0.2561], ["H", 1.0, 0.3333, 0.2561], ["O", 0.657, 0.6553, 0.8079], ["O", 0.8665, 0.6871, 0.7754], ["N", 0.1617, 0.3405, 0.6404], ["Nb", 0.3493, 0.0299, 0.9359], ["O", 0.4004, 0.9541, 0.76], ["O", 0.6549, 0.2467, 0.8542], ["O", 0.2381, 0.0339, 0.9061], ["Nb", 0.6536, 0.663, 0.6572], ["N", 0.9022, 0.2725, 0.7452], ["O", 0.1983, 0.8551, 0.9612], ["N", 0.6658, 0.0264, 0.9131], ["N", 0.8012, 0.4169, 0.7966], ["Nb", 0.9706, 0.4773, 0.8187], ["O", 0.0249, 0.3463, 0.8044], ["N", 0.4798, 0.6789, 0.9119], ["O", 0.3873, 0.3578, 0.6973], ["O", 0.6805, 0.3232, 0.6352], ["N", 0.6814, 0.8251, 0.6374], ["O", 0.3384, 0.191, 0.6362], ["Nb", 0.7598, 0.8433, 0.8251], ["O", 0.8263, 0.1791, 0.9626], ["Nb", 0.0536, 0.7479, 0.778], ["Nb", 0.9672, 0.4661, 0.8982], ["O", 0.6942, 0.0231, 0.6826], ["N", 0.7041, 0.1393, 0.7911], ["Nb", 0.611, 0.2236, 0.8137], ["Hf", 0.5594, 0.4905, 0.7162], ["O", 0.6107, 0.5036, 0.8973], ["O", 0.0148, 0.1091, 0.9029], ["Hf", 0.6788, 0.512, 0.7827], ["Hf", 0.8438, 0.9975, 0.6583], ["O", 0.4325, 0.0817, 0.8127], ["Nb", 0.9104, 0.1909, 0.7821], ["O", 0.4077, 0.2679, 0.8665], ["Hf", 0.9942, 0.1824, 0.9394], ["O", 0.6082, 0.8469, 0.8002], ["Nb", 0.671, 0.162, 0.6548], ["O", 0.4892, 0.0816, 0.6788], ["Hf", 0.9987, 0.8206, 0.6562], ["O", 0.8092, 0.3193, 0.6811], ["O", 0.4899, 0.4871, 0.958], ["O", 0.0957, 0.6735, 0.7452], ["Nb", 0.8013, 0.113, 0.7181], ["O", 0.9892, 0.0383, 0.9629], ["Nb", 0.4885, 0.6409, 0.7832], ["O", 0.4136, 0.5144, 0.8573], ["Nb", 0.1637, 0.6872, 0.9384], ["O", 0.7655, 0.4043, 0.9098], ["O", 0.8011, 0.6448, 0.9606], ["Nb", 0.1267, 0.6489, 0.7059], ["O", 0.9035, 0.2844, 0.9155], ["N", 0.6923, 0.8022, 0.8616], ["O", 0.3457, 0.5011, 0.8043], ["Hf", 0.3409, 0.0987, 0.7725], ["O", 0.2772, 0.2141, 0.7958], ["O", 0.0348, 0.1244, 0.7734], ["O", 0.2801, 0.3418, 0.909], ["Nb", 0.5343, 0.8699, 0.9335], ["Hf", 0.6649, 0.4882, 0.9406], ["Hf", 0.7304, 0.3, 0.753], ["O", 0.5242, 0.0174, 0.6307], ["N", 0.5225, 0.028, 0.9575], ["Hf", 0.1952, 0.168, 0.8866], ["N", 0.83, 0.6498, 0.6373], ["N", 0.2924, 0.8216, 0.6977], ["O", 0.0334, 0.5609, 0.9639], ["O", 0.5579, 0.3885, 0.8193], ["Nb", 0.5793, 0.3112, 0.8826], ["N", 0.9616, 0.4633, 0.8596], ["Nb", 0.415, 0.0144, 0.7167], ["O", 0.8788, 0.0476, 0.8147], ["Nb", 0.0248, 0.351, 0.6633], ["N", 0.5211, 0.1884, 0.9129], ["N", 0.9784, 0.6511, 0.6842], ["N", 0.8278, 0.1624, 0.6362], ["O", 0.1631, 0.1758, 0.8429], ["O", 0.7665, 0.9843, 0.7472], ["Hf", 0.3522, 0.8736, 0.6545], ["O", 0.6369, 0.8425, 0.9614], ["O", 0.9762, 0.4706, 0.6374], ["O", 0.6776, 0.4883, 0.6819], ["Hf", 0.3231, 0.4976, 0.9346], ["O", 0.3219, 0.6614, 0.9605], ["Hf", 0.3641, 0.3542, 0.828], ["O", 0.9469, 0.8741, 0.8267], ["O", 0.9584, 0.175, 0.6882], ["O", 0.3416, 0.8462, 0.9204], ["N", 0.6269, 0.1122, 0.7305], ["O", 0.1616, 0.5268, 0.9153], ["Nb", 0.0747, 0.0557, 0.8076], ["O", 0.713, 0.4596, 0.7386], ["O", 0.8696, 0.8567, 0.6812], ["N", 0.1812, 0.8598, 0.6375], ["Nb", 0.697, 0.1883, 0.9321], ["O", 0.161, 0.3447, 0.9606], ["N", 0.1241, 0.4867, 0.6916], ["Nb", 0.8306, 0.4974, 0.6631], ["O", 0.0275, 0.6572, 0.9108], ["O", 0.671, 0.3363, 0.9621], ["Hf", 0.5786, 0.9498, 0.7665], ["O", 0.4456, 0.7411, 0.7576], ["O", 0.9947, 0.9864, 0.6345], ["Hf", 0.3402, 0.3416, 0.6565], ["O", 0.3474, 0.7151, 0.6362], ["N", 0.5333, 0.5357, 0.7583], ["O", 0.3337, 0.1437, 0.9623], ["N", 0.5029, 0.5125, 0.6375], ["O", 0.5861, 0.6566, 0.6947], ["N", 0.141, 0.9456, 0.7864], ["Nb", 0.5545, 0.6358, 0.8804], ["N", 0.3324, 0.1087, 0.7291], ["O", 0.5507, 0.2676, 0.774], ["N", 0.0893, 0.6623, 0.8088]]}, "structure_after_r2scan": {"lattice_angstrom": [[9.567, 5.524, 0.0], [-9.567, 5.524, 0.0], [0.0, 0.0, 47.047]], "sites_fractional": [["Ga", 0.9999, 0.4976, 0.5971], ["Ga", 0.1696, 0.8357, 0.5974], ["Ga", 0.0026, 0.9999, 0.5949], ["Ga", 0.1659, 0.333, 0.5985], ["Ga", 0.3351, 0.6696, 0.5978], ["Ga", 0.335, 0.1675, 0.5972], ["Ga", 0.5017, 0.502, 0.5967], ["Ga", 0.6673, 0.8321, 0.5971], ["Ga", 0.5043, 0.0012, 0.5916], ["Ga", 0.667, 0.3324, 0.5953], ["Ga", 0.8336, 0.6648, 0.5961], ["Ga", 0.8347, 0.1669, 0.5958], ["N", 0.1655, 0.6655, 0.5837], ["N", 0.3351, 0.0025, 0.5822], ["N", 0.1685, 0.1687, 0.5831], ["N", 0.3326, 0.5007, 0.584], ["N", 0.5026, 0.8316, 0.5819], ["N", 0.5018, 0.3347, 0.5829], ["N", 0.6683, 0.6664, 0.5825], ["N", 0.8342, 0.9995, 0.5826], ["N", 0.6712, 0.17, 0.5811], ["N", 0.8349, 0.4989, 0.5829], ["N", 0.001, 0.8317, 0.5826], ["N", 0.0023, 0.3337, 0.5831], ["Ga", 0.1666, 0.6665, 0.542], ["Ga", 0.3325, 0.0005, 0.541], ["Ga", 0.1672, 0.1677, 0.5416], ["Ga", 0.3329, 0.5001, 0.5421], ["Ga", 0.5004, 0.8318, 0.5409], ["Ga", 0.5001, 0.3336, 0.5414], ["Ga", 0.6669, 0.6667, 0.5413], ["Ga", 0.8329, 0.9996, 0.5413], ["Ga", 0.6681, 0.1679, 0.5403], ["Ga", 0.834, 0.5001, 0.5413], ["Ga", 0.0002, 0.8328, 0.5413], ["Ga", 0.0009, 0.3337, 0.5415], ["N", 0.0, 0.5, 0.5276], ["N", 0.1667, 0.8333, 0.5276], ["N", 0.0, 0.0, 0.5276], ["N", 0.1667, 0.3333, 0.5276], ["N", 0.3333, 0.6667, 0.5276], ["N", 0.3333, 0.1667, 0.5276], ["N", 0.5, 0.5, 0.5276], ["N", 0.6667, 0.8333, 0.5276], ["N", 0.5, 0.0, 0.5276], ["N", 0.6667, 0.3333, 0.5276], ["N", 0.8333, 0.6667, 0.5276], ["N", 0.8333, 0.1667, 0.5276], ["Ga", 0.0, 0.5, 0.486], ["Ga", 0.1667, 0.8333, 0.486], ["Ga", 0.0, 0.0, 0.486], ["Ga", 0.1667, 0.3333, 0.486], ["Ga", 0.3333, 0.6667, 0.486], ["Ga", 0.3333, 0.1667, 0.486], ["Ga", 0.5, 0.5, 0.486], ["Ga", 0.6667, 0.8333, 0.486], ["Ga", 0.5, 0.0, 0.486], ["Ga", 0.6667, 0.3333, 0.486], ["Ga", 0.8333, 0.6667, 0.486], ["Ga", 0.8333, 0.1667, 0.486], ["N", 0.1667, 0.6667, 0.4724], ["N", 0.3333, 1.0, 0.4724], ["N", 0.1667, 0.1667, 0.4724], ["N", 0.3333, 0.5, 0.4724], ["N", 0.5, 0.8333, 0.4724], ["N", 0.5, 0.3333, 0.4724], ["N", 0.6667, 0.6667, 0.4724], ["N", 0.8333, 1.0, 0.4724], ["N", 0.6667, 0.1667, 0.4724], ["N", 0.8333, 0.5, 0.4724], ["N", 0.0, 0.8333, 0.4724], ["N", 1.0, 0.3333, 0.4724], ["Ga", 0.1667, 0.6667, 0.4308], ["Ga", 0.3333, 1.0, 0.4308], ["Ga", 0.1667, 0.1667, 0.4308], ["Ga", 0.3333, 0.5, 0.4308], ["Ga", 0.5, 0.8333, 0.4308], ["Ga", 0.5, 0.3333, 0.4308], ["Ga", 0.6667, 0.6667, 0.4308], ["Ga", 0.8333, 1.0, 0.4308], ["Ga", 0.6667, 0.1667, 0.4308], ["Ga", 0.8333, 0.5, 0.4308], ["Ga", 0.0, 0.8333, 0.4308], ["Ga", 1.0, 0.3333, 0.4308], ["N", 0.0, 0.5, 0.4172], ["N", 0.1667, 0.8333, 0.4172], ["N", 0.0, 0.0, 0.4172], ["N", 0.1667, 0.3333, 0.4172], ["N", 0.3333, 0.6667, 0.4172], ["N", 0.3333, 0.1667, 0.4172], ["N", 0.5, 0.5, 0.4172], ["N", 0.6667, 0.8333, 0.4172], ["N", 0.5, 0.0, 0.4172], ["N", 0.6667, 0.3333, 0.4172], ["N", 0.8333, 0.6667, 0.4172], ["N", 0.8333, 0.1667, 0.4172], ["Ga", 0.0, 0.5, 0.3756], ["Ga", 0.1667, 0.8333, 0.3756], ["Ga", 0.0, 0.0, 0.3756], ["Ga", 0.1667, 0.3333, 0.3756], ["Ga", 0.3333, 0.6667, 0.3756], ["Ga", 0.3333, 0.1667, 0.3756], ["Ga", 0.5, 0.5, 0.3756], ["Ga", 0.6667, 0.8333, 0.3756], ["Ga", 0.5, 0.0, 0.3756], ["Ga", 0.6667, 0.3333, 0.3756], ["Ga", 0.8333, 0.6667, 0.3756], ["Ga", 0.8333, 0.1667, 0.3756], ["N", 0.1667, 0.6667, 0.362], ["N", 0.3333, 1.0, 0.362], ["N", 0.1667, 0.1667, 0.362], ["N", 0.3333, 0.5, 0.362], ["N", 0.5, 0.8333, 0.362], ["N", 0.5, 0.3333, 0.362], ["N", 0.6667, 0.6667, 0.362], ["N", 0.8333, 1.0, 0.362], ["N", 0.6667, 0.1667, 0.362], ["N", 0.8333, 0.5, 0.362], ["N", 0.0, 0.8333, 0.362], ["N", 1.0, 0.3333, 0.362], ["H", 0.3333, 1.0, 0.3403], ["H", 0.1667, 0.1667, 0.3403], ["H", 0.3333, 0.5, 0.3403], ["H", 0.5, 0.8333, 0.3403], ["H", 0.6667, 0.6667, 0.3403], ["H", 0.6667, 0.1667, 0.3403], ["H", 0.8333, 0.5, 0.3403], ["H", 0.0, 0.8333, 0.3403], ["H", 1.0, 0.3333, 0.3403], ["Ga", 0.0003, 0.5025, 0.0016], ["Ga", 0.168, 0.8355, 0.001], ["Ga", 0.998, 0.0026, 0.999], ["Ga", 0.163, 0.3322, 0.0014], ["Ga", 0.3312, 0.6663, 0.0004], ["Ga", 0.332, 0.1646, 0.0009], ["Ga", 0.4966, 0.4975, 0.9988], ["Ga", 0.6627, 0.832, 0.0], ["Ga", 0.5015, 0.0016, 0.999], ["Ga", 0.6671, 0.331, 0.0012], ["Ga", 0.8299, 0.6643, 0.9988], ["Ga", 0.8305, 0.164, 0.0011], ["N", 0.1679, 0.6692, 0.0147], ["N", 0.3351, 0.0002, 0.0142], ["N", 0.167, 0.1672, 0.0139], ["N", 0.3329, 0.4998, 0.0133], ["N", 0.4967, 0.8333, 0.0136], ["N", 0.4993, 0.3334, 0.0132], ["N", 0.6628, 0.6645, 0.0128], ["N", 0.8296, 0.9969, 0.0139], ["N", 0.6656, 0.1655, 0.0144], ["N", 0.8323, 0.5004, 0.0139], ["N", 0.9976, 0.8332, 0.012], ["N", 0.9969, 0.3334, 0.0141], ["Ga", 0.1674, 0.6674, 0.0556], ["Ga", 0.3343, 1.0, 0.0553], ["Ga", 0.1667, 0.1665, 0.0552], ["Ga", 0.334, 0.5003, 0.055], ["Ga", 0.4996, 0.8338, 0.055], ["Ga", 0.4998, 0.3336, 0.055], ["Ga", 0.666, 0.6663, 0.0546], ["Ga", 0.8328, 0.9993, 0.0551], ["Ga", 0.6662, 0.1661, 0.0554], ["Ga", 0.8332, 0.5004, 0.0552], ["Ga", 0.9993, 0.8333, 0.0544], ["Ga", 0.9993, 0.3333, 0.0555], ["N", 0.0, 0.5, 0.0688], ["N", 0.1667, 0.8333, 0.0688], ["N", 0.0, 0.0, 0.0688], ["N", 0.1667, 0.3333, 0.0688], ["N", 0.3333, 0.6667, 0.0688], ["N", 0.3333, 0.1667, 0.0688], ["N", 0.5, 0.5, 0.0688], ["N", 0.6667, 0.8333, 0.0688], ["N", 0.5, 0.0, 0.0688], ["N", 0.6667, 0.3333, 0.0688], ["N", 0.8333, 0.6667, 0.0688], ["N", 0.8333, 0.1667, 0.0688], ["Ga", 0.0, 0.5, 0.1104], ["Ga", 0.1667, 0.8333, 0.1104], ["Ga", 0.0, 0.0, 0.1104], ["Ga", 0.1667, 0.3333, 0.1104], ["Ga", 0.3333, 0.6667, 0.1104], ["Ga", 0.3333, 0.1667, 0.1104], ["Ga", 0.5, 0.5, 0.1104], ["Ga", 0.6667, 0.8333, 0.1104], ["Ga", 0.5, 0.0, 0.1104], ["Ga", 0.6667, 0.3333, 0.1104], ["Ga", 0.8333, 0.6667, 0.1104], ["Ga", 0.8333, 0.1667, 0.1104], ["N", 0.1667, 0.6667, 0.124], ["N", 0.3333, 1.0, 0.124], ["N", 0.1667, 0.1667, 0.124], ["N", 0.3333, 0.5, 0.124], ["N", 0.5, 0.8333, 0.124], ["N", 0.5, 0.3333, 0.124], ["N", 0.6667, 0.6667, 0.124], ["N", 0.8333, 1.0, 0.124], ["N", 0.6667, 0.1667, 0.124], ["N", 0.8333, 0.5, 0.124], ["N", 0.0, 0.8333, 0.124], ["N", 1.0, 0.3333, 0.124], ["Ga", 0.1667, 0.6667, 0.1656], ["Ga", 0.3333, 1.0, 0.1656], ["Ga", 0.1667, 0.1667, 0.1656], ["Ga", 0.3333, 0.5, 0.1656], ["Ga", 0.5, 0.8333, 0.1656], ["Ga", 0.5, 0.3333, 0.1656], ["Ga", 0.6667, 0.6667, 0.1656], ["Ga", 0.8333, 1.0, 0.1656], ["Ga", 0.6667, 0.1667, 0.1656], ["Ga", 0.8333, 0.5, 0.1656], ["Ga", 0.0, 0.8333, 0.1656], ["Ga", 1.0, 0.3333, 0.1656], ["N", 0.0, 0.5, 0.1792], ["N", 0.1667, 0.8333, 0.1792], ["N", 0.0, 0.0, 0.1792], ["N", 0.1667, 0.3333, 0.1792], ["N", 0.3333, 0.6667, 0.1792], ["N", 0.3333, 0.1667, 0.1792], ["N", 0.5, 0.5, 0.1792], ["N", 0.6667, 0.8333, 0.1792], ["N", 0.5, 0.0, 0.1792], ["N", 0.6667, 0.3333, 0.1792], ["N", 0.8333, 0.6667, 0.1792], ["N", 0.8333, 0.1667, 0.1792], ["Ga", 0.0, 0.5, 0.2208], ["Ga", 0.1667, 0.8333, 0.2208], ["Ga", 0.0, 0.0, 0.2208], ["Ga", 0.1667, 0.3333, 0.2208], ["Ga", 0.3333, 0.6667, 0.2208], ["Ga", 0.3333, 0.1667, 0.2208], ["Ga", 0.5, 0.5, 0.2208], ["Ga", 0.6667, 0.8333, 0.2208], ["Ga", 0.5, 0.0, 0.2208], ["Ga", 0.6667, 0.3333, 0.2208], ["Ga", 0.8333, 0.6667, 0.2208], ["Ga", 0.8333, 0.1667, 0.2208], ["N", 0.1667, 0.6667, 0.2344], ["N", 0.3333, 1.0, 0.2344], ["N", 0.1667, 0.1667, 0.2344], ["N", 0.3333, 0.5, 0.2344], ["N", 0.5, 0.8333, 0.2344], ["N", 0.5, 0.3333, 0.2344], ["N", 0.6667, 0.6667, 0.2344], ["N", 0.8333, 1.0, 0.2344], ["N", 0.6667, 0.1667, 0.2344], ["N", 0.8333, 0.5, 0.2344], ["N", 0.0, 0.8333, 0.2344], ["N", 1.0, 0.3333, 0.2344], ["H", 0.3333, 1.0, 0.2561], ["H", 0.1667, 0.1667, 0.2561], ["H", 0.3333, 0.5, 0.2561], ["H", 0.5, 0.8333, 0.2561], ["H", 0.6667, 0.6667, 0.2561], ["H", 0.6667, 0.1667, 0.2561], ["H", 0.8333, 0.5, 0.2561], ["H", 0.0, 0.8333, 0.2561], ["H", 1.0, 0.3333, 0.2561], ["O", 0.6444, 0.6326, 0.8094], ["O", 0.8526, 0.6687, 0.7761], ["N", 0.161, 0.3392, 0.6401], ["Nb", 0.3426, 0.0171, 0.9358], ["O", 0.3984, 0.9421, 0.7592], ["O", 0.6423, 0.2257, 0.8547], ["O", 0.2256, 0.0145, 0.9069], ["Nb", 0.6563, 0.6613, 0.6578], ["N", 0.8956, 0.2574, 0.7457], ["O", 0.1957, 0.8449, 0.9614], ["N", 0.6546, 0.0023, 0.913], ["N", 0.7924, 0.3972, 0.7977], ["Nb", 0.9627, 0.4608, 0.8193], ["O", 0.0194, 0.3317, 0.8055], ["N", 0.4656, 0.6613, 0.9118], ["O", 0.3902, 0.3535, 0.6973], ["O", 0.6795, 0.3204, 0.6353], ["N", 0.6818, 0.8214, 0.6374], ["O", 0.34, 0.1966, 0.6357], ["Nb", 0.7507, 0.8223, 0.8253], ["O", 0.8272, 0.1652, 0.9619], ["Nb", 0.0394, 0.7288, 0.7786], ["Nb", 0.9535, 0.4523, 0.8986], ["O", 0.6932, 0.0179, 0.6826], ["N", 0.6969, 0.1209, 0.7907], ["Nb", 0.6013, 0.1999, 0.8142], ["Hf", 0.5602, 0.4855, 0.7166], ["O", 0.5923, 0.4864, 0.8979], ["O", 0.9882, 0.0703, 0.9019], ["Hf", 0.6675, 0.4913, 0.7843], ["Hf", 0.8442, 0.9946, 0.658], ["O", 0.4249, 0.0559, 0.8125], ["Nb", 0.9057, 0.1774, 0.7827], ["O", 0.3916, 0.2515, 0.8694], ["Hf", 0.0028, 0.1797, 0.9367], ["O", 0.6033, 0.8284, 0.7998], ["Nb", 0.6694, 0.1595, 0.6558], ["O", 0.4896, 0.0769, 0.6792], ["Hf", 0.0023, 0.8203, 0.6574], ["O", 0.8074, 0.3168, 0.6811], ["O", 0.48, 0.473, 0.9578], ["O", 0.0852, 0.6599, 0.7454], ["Nb", 0.7987, 0.0991, 0.7186], ["O", 0.0004, 0.0417, 0.9619], ["Nb", 0.4784, 0.622, 0.7841], ["O", 0.3963, 0.4943, 0.8586], ["Nb", 0.1558, 0.6762, 0.9378], ["O", 0.7572, 0.403, 0.9079], ["O", 0.7926, 0.6318, 0.9604], ["Nb", 0.1237, 0.6445, 0.7063], ["O", 0.8956, 0.2704, 0.9146], ["N", 0.6816, 0.7837, 0.8616], ["O", 0.3372, 0.4775, 0.805], ["Hf", 0.3336, 0.08, 0.7728], ["O", 0.271, 0.1924, 0.7973], ["O", 0.0336, 0.1161, 0.7736], ["O", 0.2213, 0.3007, 0.9128], ["Nb", 0.5224, 0.8457, 0.9338], ["Hf", 0.658, 0.475, 0.9404], ["Hf", 0.7226, 0.2835, 0.7537], ["O", 0.5242, 0.0162, 0.6307], ["N", 0.5211, 0.0139, 0.9581], ["Hf", 0.1711, 0.1392, 0.8869], ["N", 0.834, 0.6513, 0.6374], ["N", 0.2893, 0.8159, 0.6974], ["O", 0.0277, 0.5504, 0.9637], ["O", 0.546, 0.366, 0.8211], ["Nb", 0.5685, 0.2926, 0.883], ["N", 0.952, 0.4469, 0.8602], ["Nb", 0.4119, 0.0041, 0.717], ["O", 0.8708, 0.027, 0.8132], ["Nb", 0.0236, 0.3467, 0.6635], ["N", 0.5139, 0.1688, 0.913], ["N", 0.9795, 0.6503, 0.6841], ["N", 0.8267, 0.1597, 0.6363], ["O", 0.1497, 0.1548, 0.8435], ["O", 0.762, 0.9659, 0.7469], ["Hf", 0.3522, 0.8697, 0.6544], ["O", 0.6289, 0.8239, 0.9615], ["O", 0.9753, 0.4678, 0.6373], ["O", 0.6821, 0.4882, 0.6824], ["Hf", 0.309, 0.4818, 0.9354], ["O", 0.3212, 0.6532, 0.9603], ["Hf", 0.3538, 0.3336, 0.8295], ["O", 0.9388, 0.8556, 0.8264], ["O", 0.9563, 0.1706, 0.6885], ["O", 0.3361, 0.8351, 0.9205], ["N", 0.6248, 0.0979, 0.7307], ["O", 0.1544, 0.5164, 0.9158], ["Nb", 0.0664, 0.0377, 0.8075], ["O", 0.7023, 0.4412, 0.7394], ["O", 0.8703, 0.8568, 0.6815], ["N", 0.1833, 0.8603, 0.6373], ["Nb", 0.6846, 0.1573, 0.9335], ["O", 0.1544, 0.3453, 0.9624], ["N", 0.1201, 0.4825, 0.6916], ["Nb", 0.8333, 0.4961, 0.6632], ["O", 0.0224, 0.649, 0.9105], ["O", 0.6662, 0.3253, 0.9617], ["Hf", 0.5745, 0.9311, 0.7661], ["O", 0.4373, 0.7235, 0.7581], ["O", 0.9945, 0.9834, 0.6344], ["Hf", 0.3417, 0.3439, 0.6568], ["O", 0.3467, 0.7128, 0.6356], ["N", 0.5287, 0.5233, 0.7591], ["O", 0.3321, 0.1346, 0.962], ["N", 0.5061, 0.5123, 0.6375], ["O", 0.5893, 0.6542, 0.6954], ["N", 0.1301, 0.9285, 0.7852], ["Nb", 0.5415, 0.6181, 0.8806], ["N", 0.3268, 0.0961, 0.7293], ["O", 0.5433, 0.2512, 0.7754], ["N", 0.0813, 0.6454, 0.8089]]}, "definitions": "The barrier for holes is the channel's valence edge less the insulator's, and that for electrons is the insulator's conduction edge less the channel's. By our own rule, the glass's valence edge passes over one filled level for every 20 anions, which in oxides usually puts it 0.2 to 0.7 eV under the highest, and with nitrogen can put it further. Its conduction edge passes over up to as many empty levels that are spread over fewer than ten atoms.", "run_times": ["r²SCAN and HSE06 on the channel's crystal (4 atoms): 11 s on 16 vCPUs (Intel Xeon).", "melt, quench and vibrations of the glass with PET-MAD, 6 runs (105 atoms): 1,470 to 2,579 s each on 4 vCPUs (AMD EPYC).", "r²SCAN relaxation of the glass in the DFT code, 6 runs (105 atoms): 339 to 1,140 s each on 16 vCPUs (AMD EPYC, Intel Xeon).", "levels of the glass in the DFT code, once with HSE06 and twice with dielectric-dependent PBE0, 6 runs (105 atoms): 449 to 666 s each on 16 vCPUs (AMD EPYC, Intel Xeon).", "melt and quench of the insulator on the channel with PET-MAD, 10 runs (281 atoms): 841 to 1,928 s each on 16 vCPUs (AMD EPYC, Intel Xeon).", "r²SCAN relaxation of the stack in the DFT code, 10 runs (371 atoms): 485 to 1,238 s each on 16 vCPUs (AMD EPYC, Intel Xeon)."]}